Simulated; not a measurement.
{"formula": "CdIn2GeAs4", "space_group": "I-42m", "property": "self-trapping of a carrier as a small polaron", "of": {"carrier": "electron"}, "method": {"name": "r²SCAN+rVV10 supercell at one k-point, searched from several distortions in PBEsol, with the carrier's self-interaction avoided by taking its energy from an orbital of the distorted, neutral cell and its forces from a run with a twentieth of it", "program": "VASP 6.6.1, with our DFT code for the permittivities", "known_error": "In 34 cases in oxides and halides, of which only three were free holes, it agreed with measurement on whether a carrier traps itself."}, "notes": ["A starting distortion around a single atom was calculated for Ge and In, and for no other element."], "caution": "The crystal's structure or ground state is in some doubt; see the notes after the results.", "structure": {"cell": {"a": 6.024, "c": 11.69}, "sites": [["Cd", "2a", 0, 0, 0], ["In", "4d", 0, 0.5, 0.25], ["Ge", "2b", 0, 0, 0.5], ["As", "8i", 0.235, 0.235, 0.3811]], "relaxed_in": "r²SCAN+rVV10", "starting_structure": "a calculated one from the Alexandria database"}, "values": {"trapping_energy_eV": 0.0}, "ground_state": {"method": "r²SCAN+rVV10", "program": "our DFT code", "energy_above_hull_meV_per_atom": 6, "magnetic_order": "none"}, "notes_on_the_results": {"notes": ["The supercell has 48 atoms, and its images lie 11.2 Å apart. In that cell, at one mean-value k-point, away from Γ, VASP relaxed two starting distortions with PBEsol, in which none bound the electron, and then the likeliest of them with r²SCAN+rVV10. In r²SCAN+rVV10, at that k-point, the undistorted cell's lowest empty orbital is 56% on As, 18% on Ge, 16% on In and 10% on Cd, counting only what lies within spheres about the atoms, which would miss much of it if it is s-like.", "No self-trapped electron was found. From the likeliest starting structure it spread too far to count as localised in both functionals, even when the forces that it exerts on the atoms were artificially increased. So the trapping energy is given as 0. A large polaron, wider than the cell, isn't ruled out.", "The remaining notes are on the crystal's structure and ground state.", "In r²SCAN+rVV10, a gap as narrow as this crystal's is often half the real one, or less."]}, "run_times": {"this_property": ["Our DFT code, r²SCAN single point, 2 runs (8 atoms): 11 s (75 k-points) and 14 s (200 k-points) on 4 vCPUs (AMD EPYC).", "Our DFT code, r²SCAN single point with band energies, 4 runs (8 atoms, 5×5×5 k-mesh): from 9 s (bands at 3 k-points) to 22 s (bands at 70 k-points) on 4 vCPUs (AMD EPYC), summing to 56 s.", "Our DFT code, r²SCAN DFPT permittivity and Born charges with their ground state (8 atoms, 75 k-points): 11 min on 4 vCPUs (AMD EPYC).", "Our DFT code, r²SCAN DFPT Γ-point phonons with their ground state (8 atoms, 75 k-points): 10 min on 16 vCPUs (AMD EPYC).", "pydefect, finite-size charge corrections: 3 s on 4 vCPUs (AMD EPYC)."]}}